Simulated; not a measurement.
{"formula": "CsRbReO4", "space_group": "I-4", "property": "band gap", "method": {"name": "HSE06, without phonons or spin–orbit coupling", "program": "dft", "known_error": "We have no test on such magnets, and in our tests on 44 magnetic insulators of 3d metals HSE06 missed the measured gap by 0.7 eV on average."}, "notes": ["Whether the gap is direct is judged in the zone of the magnetic cell, which is twice as large as the crystal's primitive cell and folds its bands.", "Spin–orbit coupling, which is left out, may change this gap.", "An atomic sphere holds only a third to three quarters of a 4d or 5d ion's spin.", "The remaining notes are on the crystal's structure and ground state.", "r²SCAN+rVV10 can choose the wrong magnetic order, or give one to a crystal that really has none."], "values": {"band_gap_eV": 2.24, "gap_type": "direct", "least_direct_gap_eV": 2.24, "band_gap_with_spin_orbit_eV": null, "sizes_of_the_largest_moments_within_atomic_spheres_μB": {"Re": 0.29}}, "structure": {"cell": {"a": 6.819, "c": 8.446}, "sites": [["Cs", "2a", 0, 0, 0], ["Rb", "2b", 0, 0, 0.5], ["Re", "2c", 0, 0.5, 0.25], ["O", "8g", 0.1517, 0.3228, 0.3438]], "relaxed_in": "r²SCAN+rVV10", "starting_structure": "a calculated one from the Alexandria database"}, "ground_state": {"method": "r²SCAN+rVV10", "program": "dft", "energy_above_hull_meV_per_atom": 133, "band_gap_eV": 1.25, "band_gap_with_spin_orbit_eV": 1.19, "magnetic_order": "antiferromagnetic"}, "notes_on_the_results": {"notes": ["HSE06 with spin–orbit coupling isn't set up here for magnets. The change that the coupling makes in r²SCAN+rVV10 would leave a gap of 2.18 eV, but what it does to this partly filled shell there needn't hold in HSE06."]}, "run_times": {"this_property": ["HSE06 single point with band energies (14 atoms, 30 k-points, bands at 4 k-points, spin-polarised): 27 s on 16 vCPUs (AMD EPYC)."]}}